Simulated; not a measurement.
{"formula": "CaNi2(P2O7)2", "space_group": "P1", "property": "magnetic ordering temperature, exchange couplings and magnons", "method": {"name": "r²SCAN+U (U = 2.4 eV on Ni) fit to collinear orders' energies, with a classical Monte Carlo", "program": "The DFT code and UppASD 6.0.2", "known_error": "On oxides and fluorides with a U it was mostly too low, and came within a quarter of the measured ordering temperature for 7 of 9 in our first test but only 1 of 11 in a second, where it gave 0.1 to 2 times the measured one, and it was far too high for a ferromagnetic iodide."}, "notes": ["The couplings are from the energies of collinear orders, with the relaxed crystal held. 26 runs were made, in cells of up to 42 atoms. The k-meshes have 40 to 80 points.", "The Curie–Weiss temperature is much rougher than an ordering temperature, and can have the wrong sign where couplings compete.", "With the same couplings, quantum spins S would have mean-field and Curie–Weiss temperatures (S + 1)/S times as large as these classical ones.", "With a U the couplings and magnons may still be too strong. Classical spins order too low, which can hide that in the temperature.", "An element's sites are numbered as they come in the structure.", "The remaining notes are on the crystal's structure and ground state.", "In our tests on oxides, the gap in r²SCAN with a U missed measured ones by 0.5 eV on average, and was about as often too wide as too narrow.", "r²SCAN+U can choose the wrong magnetic order, or give one to a crystal that really has none."], "caution": "Some of these results are doubtful; see the notes after them.", "structure": {"cell": {"a": 6.425, "b": 6.544, "c": 6.437, "alpha": 67.09, "beta": 88.53, "gamma": 84.12}, "sites": [["Ca", "1a", -0.0246, 0.0277, -0.0611], ["Ni", "1a", 0.2226, 0.1703, 0.387], ["Ni", "1a", 0.5112, 0.3751, 0.9662], ["P", "1a", 0.0057, 0.5015, 0.9343], ["P", "1a", 0.2468, 0.6386, 0.5059], ["P", "1a", 0.4892, 0.9058, 0.8459], ["P", "1a", 0.7313, 0.0556, 0.4269], ["O", "1a", 0.0703, 0.6469, 0.6802], ["O", "1a", 0.203, 0.4673, 0.4115], ["O", "1a", 0.1925, 0.3204, 0.0369], ["O", "1a", 0.2456, 0.8746, 0.3367], ["O", "1a", 0.2821, 0.0225, 0.7252], ["O", "1a", 0.4522, 0.5336, 0.6364], ["O", "1a", 0.4733, 0.6712, 1.0072], ["O", "1a", 0.5396, 0.2124, 0.3066], ["O", "1a", 0.5853, 0.0596, 0.9371], ["O", "1a", 0.6483, 0.8837, 0.6561], ["O", "1a", 0.8131, 0.922, 0.2889], ["O", "1a", 0.8247, 0.3775, 0.9159], ["O", "1a", 0.909, 0.1571, 0.4892], ["O", "1a", 0.9614, 0.6619, 0.0451]], "relaxed_in": "r²SCAN+U (U = 2.4 eV on Ni)", "starting_structure": "a calculated one from the Materials Project"}, "values": {"neel_temperature_K": null}, "ground_state": {"method": "r²SCAN+U", "program": "dft", "energy_above_hull_meV_per_atom": 109, "magnetic_order": "antiferromagnetic"}, "notes_on_the_results": {"notes": ["The fit is too poor for any of the figures below to be given as a value. Such a misfit comes from couplings of more than two spins, from orbitals that are filled differently in different orders, or from longer couplings than could be fitted.", "They are fitted to E = −Σ J e·e over pairs of unit vectors, so a positive J favours parallel spins. There are 7 couplings, out to 6.4 Å, which take in those of longer bonds. Of the couplings, 3 are too small to tell from none, and taken as none. The fit has no separate term for 2 bonds within that reach, the shortest at 6.44 Å, so their couplings are either missing or taken in by others. The fit misses the energies by 4.7 meV per spin, where those energies span 35 meV per spin. The spins are Ni1 2.0 and Ni2 2.0 μB, by the orders' net moments.", "The chief couplings in meV, each with the first atom's number of such neighbours and how their spins lie: Ni1–Ni2 +7.6 (1 at 3.16 Å, parallel), +14.4 (1 at 4.89 Å, parallel), −6.2 (1 at 6.19 Å, opposed); Ni1–Ni1 −9.8 (2 at 6.42 Å, opposed).", "All of one atom's couplings add up to: Ni1 +47.9, Ni2 +28.2 meV. In such a sum each counts as positive where it favours this order. In the model, parallel spins lie 16 meV per spin above this order, with the structure held.", "In the model this order is stable against every small turn, so no spiral, canting or other order lies lower.", "In a classical Monte Carlo (UppASD) it orders at 58 K, against 154 K in mean field. In one direction its order has next to no stiffness, since its layers or chains are hardly coupled or since couplings cancel, and a lone layer or chain of such spins never quite orders. So the Monte Carlo's figure is only an estimate: the temperature at which the order spreads across the finite sample that was simulated, or across one of its layers. Whether and where the real crystal orders would depend on its anisotropy and on quantum fluctuations, which are left out. The Curie–Weiss temperature is +23 K for these classical spins.", "Magnons, by UppASD's linear spin-wave theory without anisotropy: their band is 62 meV wide, and long waves travel at 13 km/s in the fastest direction. The long waves' speed in the slowest direction couldn't be settled."]}, "run_times": {"this_property": ["r²SCAN+U single point, 26 runs (spin-polarised): from 27 s (42 atoms, 40 k-points) to 2.6 min (42 atoms, 48 k-points) on 16 vCPUs, summing to 35 min.", "UppASD, classical Heisenberg Monte Carlo temperature scan with the model's ground state and spin waves (4 spins and 8 couplings per cell, supercells of some thousands of spins): 38 s on 16 vCPUs (AMD EPYC).", "Together these used 9.5 vCPU-hours."]}}